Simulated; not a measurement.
{"formula": "GdBiSn2O7", "space_group": "Fd-3m", "property": "random alloy", "of": {"alloy": "(Gd1-xBix)2Sn2O7", "x": 0.5}, "method": {"name": "r²SCAN on a special quasirandom cell of 88 atoms, at 0 K and without the entropy of mixing; the gap is HSE06's without spin–orbit coupling, from that cell's highest filled level to its lowest empty one", "program": "The DFT code, and icet 4.0 for the arrangement", "known_error": "In our tests on crystals other than halides to which it gave 4 to 6 eV, HSE06 missed 14 measured band gaps by 0.4 eV on average, nearly always too narrow, and 28 edges of absorption by as much, either way."}, "notes": ["The gap is that of one small arrangement, whose outermost levels may lie on a few atoms, so it can differ in a larger cell.", "r²SCAN can choose the wrong magnetic order for an end member, or give one to a crystal that really has none.", "Spin–orbit coupling is left out, which may narrow the gap.", "The distances are means over each shared site's 8 nearest atoms in the structure that is given, and leave out any bond that the cell has formed since."], "caution": "Some of these results are doubtful; see the notes after them.", "values": {"band_gap_eV": 4.47, "mixing_energy_meV_per_atom": -6.0, "interaction_parameter_eV_per_shared_site": -0.133, "formation_energy_eV_per_atom": -2.213, "net_spin_moment_μB_per_atom": 0.0, "mean_sizes_of_spin_moments_in_atomic_spheres_μB": {"Gd": 6.85}, "density_g_per_cm3": 8.03, "volume_Å3_per_atom": 13.46, "volume_above_vegards_law_percent": 0.8, "mean_lengths_of_the_given_structures_bonds_Å": {"Gd–O": 2.48, "Bi–O": 2.55}}, "structure": {"origin_choice": 2, "cell": {"a": 10.58}, "sites": [[{"Gd": 0.5, "Bi": 0.5}, "16c", 0, 0, 0], ["Sn", "16d", 0.5, 0.5, 0.5], ["O", "8a", 0.125, 0.125, 0.125], ["O", "48f", 0.4184, 0.125, 0.125]], "relaxed_in": "r²SCAN", "starting_structure": "one between the relaxed Gd2Sn2O7 and Bi2Sn2O7, both begun in the structure of Gd2Sn2O7, which is a calculated one from the Materials Project"}, "ground_state": {"method": "r²SCAN", "program": "dft", "energy_above_hull_meV_per_atom": 5}, "notes_on_the_results": {"notes": ["The cell didn't keep the structure that is given, since the atoms of one kind of site moved 0.21 Å together, so its values are those of a distorted form.", "By a learned potential, Bi2Sn2O7 would distort in this structure and gain 13 meV per atom. Its energy and volume leave that out, while the alloy's cell was free to distort, so the mixing energy may be too low, and the departure from Vegard's law may be the distortion's.", "Among measured and predicted phases the hull is of Bi2Sn2O7 (Cc) and Gd2Sn2O7 (Fd-3m), and lies 11 meV per atom below the end members in this structure, from which the mixing energy is taken.", "The cell's spins were started in the antiferromagnetic order that was found for Gd2Sn2O7. No other start was tried, so a lower state may exist, and a real alloy's spins may be disordered. The mixing energy is taken from each end member's own lowest state, which for Bi2Sn2O7 has no moments.", "The structure is the supercell's average, in Gd2Sn2O7's symmetry, and the atoms lie up to 0.30 Å from its sites. A learned potential took the relaxation's first steps, and DFT finished it.", "The formation energy is relative to rhombohedral Bi, ferromagnetic hcp Gd, grey Sn and O₂ molecules."]}, "run_times": {"this_property": ["r²SCAN single point, 8 runs (22 atoms, spin-polarised): from 6 s (3×3×3 k-mesh, light settings) to 40 s (5×5×5 k-mesh) on 4 vCPUs, summing to 2.2 min.", "r²SCAN single point, 2 runs (44 atoms, 32 k-points, spin-polarised, light settings): 14 to 15 s each on 16 vCPUs (AMD EPYC).", "r²SCAN relaxation (22 atoms, 3×3×3 k-mesh, spin-polarised, 5 steps): 15 s on 4 vCPUs (Intel Xeon 6975P-C).", "r²SCAN single point with band energies (22 atoms, 5×5×5 k-mesh, bands at 51 k-points, spin-polarised): 4 s on one H100 GPU.", "r²SCAN single point with band energies, 2 runs (22 atoms, spin-polarised): 25 s (3×3×3 k-mesh, bands at 10 k-points) and 68 s (5×5×5 k-mesh, bands at 4 k-points) on 4 vCPUs (Intel Xeon).", "r²SCAN+SOC single point with band energies (22 atoms, 3×3×3 k-mesh, bands at 10 k-points): 99 s on 16 vCPUs (AMD EPYC).", "The learned potential PET-MAD, first guess at the structure, which DFT may not use (22 atoms): 11 s on 4 vCPUs (AMD EPYC).", "r²SCAN single point, 3 runs (22 atoms): from 10 s (3×3×3 k-mesh, spin-polarised) to 17 s (4×4×4 k-mesh, spin-polarised) on 4 vCPUs (AMD EPYC), summing to 37 s.", "r²SCAN single point (88 atoms, 45 k-points, spin-polarised): 5.1 min on 16 vCPUs (AMD EPYC).", "r²SCAN relaxation, 3 runs (22 atoms, 3×3×3 k-mesh): from 7 s (2 steps) to 11 s (6 steps) on 4 vCPUs (AMD EPYC), summing to 29 s.", "r²SCAN relaxation (88 atoms, 12 k-points, spin-polarised, 7 steps): 3.3 min on 16 vCPUs (AMD EPYC).", "r²SCAN single point with band energies, 3 runs (22 atoms, 3×3×3 k-mesh): from 7 s (bands at 6 k-points) to 13 s (bands at 21 k-points) on 4 vCPUs (AMD EPYC), summing to 28 s.", "r²SCAN single point with band energies, 2 runs (88 atoms, 45 k-points, spin-polarised): 6.9 min (bands at 15 k-points) and 7.2 min (bands at 36 k-points) on 16 vCPUs (AMD EPYC).", "The learned potential PET-OMat, relaxations of the shaken end members, with the choice of their supercell (88 atoms): 42 s on 4 vCPUs (Intel Xeon).", "icet and the learned potential PET-OMat, search for a special quasirandom structure, and its relaxation to start DFT from (88 atoms): 27 s on 4 vCPUs (Intel Xeon).", "HSE06 single point (88 atoms, 8 k-points, spin-polarised): 3.7 min on 32 vCPUs (AMD EPYC).", "Together these used 9.0 vCPU-hours and 4 s of an H100.", "Of these, the runs added for a random alloy's supercell (methods run: r²SCAN, a learned potential, HSE06) used 8.5 vCPU-hours and 4 s of an H100.", "A calculation may also rest on runs that weren't added for it.", "Its runs, timed or not, include those on its pure end members."]}}